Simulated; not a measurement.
{"formula": "CsScO2", "space_group": "I-42d", "property": "electric field gradients and quadrupole couplings", "method": {"name": "r²SCAN", "program": "dft", "known_error": "In our tests on 74 crystals, 83 quadrupole couplings of various elements lay typically 10% from the measured ones, and within 25% four times in five, though small ones can be far off."}, "notes": ["The gradients are for atoms at rest. Vzz is the tensor's principal value of largest size. A coupling is the size of eQVzz/h, for the isotope's tabulated quadrupole moment Q (Stone, IAEA, INDC(NDS)-0833, 2021).", "The remaining notes are on the crystal's structure and ground state.", "The gap in r²SCAN is typically 20 to 30% too narrow, by our tests."], "values": {"sites": {"Cs": {"Vzz_1e21_V_per_m2": 5.03, "asymmetry": 0.0, "isotope": "133Cs", "quadrupole_coupling_size_MHz": 0.417, "highest_NQR_line_MHz": 0.089}, "Sc": {"Vzz_1e21_V_per_m2": 1.44, "asymmetry": 0.0, "Vzz_axis": "along c", "isotope": "45Sc", "quadrupole_coupling_size_MHz": 7.67, "highest_NQR_line_MHz": 1.64}, "O": {"Vzz_1e21_V_per_m2": -1.57, "asymmetry": 0.66, "isotope": "17O", "quadrupole_coupling_size_MHz": 0.973, "highest_NQR_line_MHz": 0.272}}}, "structure": {"cell": {"a": 6.155, "c": 8.75}, "sites": [["Cs", "4a", 0, 0, 0], ["Sc", "4b", 0, 0, 0.5], ["O", "8d", 0.403, 0.25, 0.125]], "relaxed_in": "r²SCAN", "starting_structure": "a calculated one from the Alexandria database"}, "ground_state": {"method": "r²SCAN", "program": "dft", "energy_above_hull_meV_per_atom": 0, "magnetic_order": "none"}, "run_times": {"this_property": ["r²SCAN single point with electric field gradients (8 atoms, 6×6×6 k-mesh): 6 s on 4 vCPUs (AMD EPYC)."]}}